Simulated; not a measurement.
{"formula": "Np2H2I3Cl", "space_group": "P3m1", "property": "relaxed structure and formation energy", "method": {"name": "r²SCAN+rVV10", "program": "dft", "known_error": "On compounds of Pa to Cm in our tests, with or without rVV10, it missed over 50 measured formation enthalpies by 0.07 to 0.08 eV per atom and 147 volumes by 2.2% on average."}, "notes": ["A learned potential took the relaxation's first steps, and DFT finished it. No distortion of lower symmetry was looked for, except any that an order of spins or orbitals brings, so the crystal may be unstable against one.", "The values with spin–orbit coupling rest on a further run, with no atom moved and the spins started along c. All the others leave it out. With Pa to Cm we haven't tested the coupling's effect on the formation energy against measurement, and it can differ much between functionals and between programs.", "The hull is built from a list of measured and predicted phases of these elements, in the same method. Most of those were relaxed by a learned potential and then loosely by DFT, which in a few left the potential's cell as it was.", "In our tests the cohesive energies of Th to Cm missed by up to 1 eV per atom.", "The formation energy leaves out zero-point energy, which matters with so much hydrogen.", "A label such as Np1 counts that element's sites, in the structure's order.", "Our list of phases has no other structure of this formula, so none was compared.", "A partly filled 5f shell has several states in r²SCAN, and a calculation can end in one that is up to 0.1 eV per atom above the lowest, with another gap and another ranking of the magnetic orders.", "The moments on neptunium are the spins alone, without the orbital moment, which opposes the spin and is usually as large or larger. The real moments on neptunium, and their order, may be quite different, or they may vanish.", "Neptunium has no stable isotope, so this crystal is radioactive.", "With spin–orbit coupling a gap in r²SCAN+rVV10 is usually too narrow, so it needn't be nearer the real one than the gap without.", "r²SCAN+rVV10 can choose the wrong magnetic order, or give one to a crystal that really has none."], "caution": "Some of these results are doubtful; see the notes after them.", "structure": {"cell": {"a": 4.05, "c": 14.833}, "sites": [["Np", "1a", 0, 0, 0], ["Np", "1a", 0, 0, 0.4728], ["H", "1b", "1/3", "2/3", 0.4775], ["H", "1c", "2/3", "1/3", 1.0016], ["I", "1b", "1/3", "2/3", 0.1466], ["I", "1b", "1/3", "2/3", 0.853], ["I", "1c", "2/3", "1/3", 0.6208], ["Cl", "1c", "2/3", "1/3", 0.3592]], "relaxed_in": "r²SCAN+rVV10", "before_relaxation": {"source": "a calculated one from the Open Quantum Materials Database", "space_group": "P3m1", "cell": {"a": 3.961, "c": 15.447}, "sites": [["Np", "1a", 0, 0, 0], ["Np", "1a", 0, 0, 0.4827], ["H", "1b", "1/3", "2/3", 0.4872], ["H", "1c", "2/3", "1/3", 0.9998], ["I", "1b", "1/3", "2/3", 0.1407], ["I", "1b", "1/3", "2/3", 0.8595], ["I", "1c", "2/3", "1/3", 0.6241], ["Cl", "1c", "2/3", "1/3", 0.372]]}}, "values": {"formation_energy_eV_per_atom": -1.386, "energy_above_hull_meV_per_atom": 5, "cohesive_energy_eV_per_atom": 3.91, "band_gap_eV": 1.34, "gap_is_direct": true, "least_direct_gap_eV": 1.34, "density_g_per_cm3": 7.03, "volume_Å3_per_atom": 26.34, "magnetic_order": "ferromagnetic", "kind_of_order_is_decided_in_this_method": false, "net_moment_μB_per_formula_unit": 8.0, "formation_energy_with_spin_orbit_eV_per_atom": -1.324, "band_gap_with_spin_orbit_eV": 1.14, "dimensions_of_bonding": 2, "is_polar": true, "nearest_neighbours_Å": {"Np–H": 2.34, "Np–Cl": 2.88, "H–I": 3.16, "Np–I": 3.19}, "neighbours": {"Np1": "3 H at 2.34 Å and 6 I (3 at 3.19 and 3 at 3.20 Å) [NpH₃I₆ tricapped trigonal prism]", "Np2": "3 H at 2.34 Å, 3 Cl at 2.88 Å and 3 I at 3.21 Å", "H1 and H2": "3 Np at 2.34 Å", "I1 and I3": "3 H at 3.16 to 3.18 Å and 3 Np at 3.19 to 3.21 Å", "I2": "3 Np at 3.20 Å", "Cl": "3 Np at 2.88 Å"}, "lowest_mixture_of_other_formulas": [{"formula": "NpHI2", "space_group": "R3m", "share_of_atoms": 0.75, "formation_energy_eV_per_atom": -1.223, "structure_is_from": "Alexandria"}, {"formula": "NpCl3", "space_group": "P6_3/m", "share_of_atoms": 0.167, "formation_energy_eV_per_atom": -2.533, "structure_is_from": "the Materials Project"}, {"formula": "NpH3", "space_group": "Pm-3n", "share_of_atoms": 0.083, "formation_energy_eV_per_atom": -0.618, "structure_is_by_analogy": true}], "energy_above_that_mixture_meV_per_atom": 5}, "notes_on_the_results": {"notes": ["Through its 3 H and 6 I, Np1 shares faces with 6 Np. Through its 3 H, 3 I and 3 Cl, Np2 shares faces with 6 Np.", "The strongest bonds, judged by their lengths, form layers, and the shortest contact between those is I–Cl at 3.93 Å.", "The formation energy is relative to α-Np, H₂ molecules, solid I₂ and Cl₂ molecules.", "The magnetic order is undecided, since the runs disagree on how the lowest states rank.", "The magnetic order is in doubt, since the runs that ranked the orders may have filled the orbitals differently.", "An earlier run with moments ended about 74 meV per atom below the ground state that is given, in a state of the electrons that the final runs didn't find again. So the crystal's energy is probably too high by about that, and the differences between its magnetic orders are in doubt.", "The band gap is direct, at Γ. Both edges of the gap belong to the majority spin. r²SCAN puts the filled 5f levels of neptunium too high and the empty ones too low, so the real gap may be much wider than r²SCAN's, as it was by 1.5 to 2 eV in our tests of three dioxides."]}, "run_times": {"relaxation_and_ground_state": ["The learned potential PET-OMat, first guess at the structure, which DFT may not use (8 atoms): 8 s on 4 vCPUs (AMD EPYC).", "r²SCAN+rVV10 single point, 6 runs (spin-polarised): from 70 s (8 atoms, 72 k-points, light settings) to 3.5 min (16 atoms, 36 k-points, light settings) on 4 vCPUs (Intel Xeon), summing to 12 min.", "r²SCAN+rVV10 single point, 8 runs (spin-polarised): from 31 s (16 atoms, 36 k-points, light settings) to 13 min (32 atoms, 24 k-points, light settings) on 16 vCPUs, summing to 30 min.", "r²SCAN+rVV10 relaxation, 8 runs (spin-polarised): from 73 s (8 atoms, 98 k-points, 6 steps) to 19 min (16 atoms, 36 k-points, 7 steps) on 16 vCPUs, summing to 44 min.", "r²SCAN+rVV10 relaxation, 2 runs (16 atoms, 96 k-points, spin-polarised): 2.9 min (2 steps) and 16 min (4 steps) on 32 vCPUs.", "r²SCAN+rVV10 relaxation, with its SCF unconverged, 2 runs (16 atoms, spin-polarised): 1.7 min (36 k-points) and 2.8 min (96 k-points) on 16 vCPUs (AMD EPYC).", "r²SCAN+rVV10 single point with band energies (8 atoms, 225 k-points, bands at 60 k-points, spin-polarised): 54 s on 16 vCPUs (Intel Xeon).", "r²SCAN+rVV10 single point with band energies, 2 runs (8 atoms, spin-polarised): 2.6 min (36 k-points, bands at 8 k-points) and 4.3 min (225 k-points, bands at 4 k-points) on 4 vCPUs (Intel Xeon).", "r²SCAN+rVV10+SOC single point with band energies, 2 runs (8 atoms, 36 k-points): 47 s (bands at 8 k-points) and 6.5 min (with a search for the band edges over many further k-points) on 16 vCPUs.", "Together these used 35 vCPU-hours."]}}